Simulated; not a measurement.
{"formula": "Tl2Cu2MnTe4", "space_group": "C2/m", "property": "electric field gradients and quadrupole couplings", "method": {"name": "r²SCAN+rVV10", "program": "dft", "known_error": "In our tests on 74 crystals, none a known magnet or with a U, 83 quadrupole couplings lay typically 10% from the measured ones, but small ones can be far off, and in four salts with nearly degenerate d orbitals Fe's Mössbauer splittings were mostly 1.6 to 3 times too large."}, "notes": ["The gradients are for atoms at rest. Vzz is the tensor's principal value of largest size. A coupling is the size of eQVzz/h, for the isotope's tabulated quadrupole moment Q (Stone, IAEA, INDC(NDS)-0833, 2021). A site's number counts its element's sites in the structure's order.", "Spin–orbit coupling is left out, which can move the gradients at and beside Tl and Te. In our tests it moved some heavy elements' by next to nothing, and Bi's in Bi₂Se₃ by over half.", "We haven't compared a gradient at Tl with measurement, so the known error doesn't cover it.", "The gradients are those of the magnetic state, whose order, uneven filling of the orbitals or slight distortion can give a site a gradient or an asymmetry that the structure's symmetry forbids. Where it makes a site's atoms differ, the largest is given. An NQR line leaves out the hyperfine field of that order, which would split it.", "The remaining notes are on the crystal's structure and ground state.", "r²SCAN+rVV10 can give a metal moments that are too large, or that the real one lacks, and can choose the wrong order."], "caution": "Some of these results are doubtful; see the notes after them.", "values": {"sites": {"Tl": {"Vzz_1e21_V_per_m2": -4.05, "asymmetry": 0.9}, "Cu": {"Vzz_1e21_V_per_m2": 1.32, "asymmetry": 0.86, "Vzz_axis": "at 74° to its shortest bond (to Cu)", "isotope": "63Cu", "quadrupole_coupling_size_MHz": 7.04, "highest_NQR_line_MHz": 3.93}, "Mn": {"Vzz_1e21_V_per_m2": 1.98, "asymmetry": 0.06, "isotope": "55Mn", "quadrupole_coupling_size_MHz": 15.8, "highest_NQR_line_MHz": 4.74}, "Te1": {"Vzz_1e21_V_per_m2": 5.24, "asymmetry": 0.58}, "Te2": {"Vzz_1e21_V_per_m2": -8.49, "asymmetry": 0.03}}}, "structure": {"cell": {"a": 15.754, "b": 4.018, "c": 8.037, "beta": 112.16}, "sites": [["Tl", "4i", 0.1275, 0, 0.5589], ["Cu", "4i", 0.3024, 0, 0.0082], ["Mn", "2a", 0, 0, 0], ["Te", "4i", 0.1981, 0, 0.1958], ["Te", "4i", 0.4786, 0, 0.2184]], "relaxed_in": "r²SCAN+rVV10", "starting_structure": "a calculated one from the Alexandria database"}, "ground_state": {"method": "r²SCAN+rVV10", "program": "dft", "energy_above_hull_meV_per_atom": 10, "magnetic_order": "ferromagnetic"}, "notes_on_the_results": {"notes": ["By Löwdin's projections, Cu's d orbitals hold 9.77 electrons, and dxy + dx²−y² − (dxz + dyz)/2 − dz² is +0.03, with z along the axis of Vzz. These counts move charge from anions to cations, so they compare only between sites with like neighbours, and to about 0.03 electron. A positive imbalance makes Vzz more positive, but uneven p orbitals, which aren't counted, often outweigh it.", "At Tl, Mn, Te1 and Te2, a coarser mesh of k-points may change the gradient by up to a quarter, or by 0.04 × 10²¹ V/m² where it is small.", "Where the asymmetry is near 1, Vzz's sign and axis say little."]}, "run_times": {"this_property": ["r²SCAN+rVV10 single point with electric field gradients, 2 runs (9 atoms, spin-polarised): 58 s (864 k-points) and 99 s (1,600 k-points) on 16 vCPUs (AMD EPYC).", "r²SCAN+rVV10 single point (9 atoms, 432 k-points, spin-polarised): 2.1 min on 16 vCPUs (Intel Xeon).", "Together these used 76 vCPU-minutes."]}}